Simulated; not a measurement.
{"formula": "PbCu2O2", "space_group": "C2/c", "property": "an insulator's quasiparticle gap, as photoemission measures it", "method": {"name": "G₀W₀, starting from the crystal as relaxed in r²SCAN", "program": "dft", "settings": {"start": "PBE"}, "as_run": ["G₀W₀ from PBE, by the DFT code, on the structure that r²SCAN relaxed in the DFT code, with the screening's full dependence on frequency and without spin–orbit coupling or phonons."], "by_quantity": ["band gap, least direct gap: G₀W₀ from PBE"], "in_general": "One step of many-body perturbation theory corrects a starting functional's band edges for screened exchange and correlation. Excitons, phonons and spin–orbit coupling, which usually lower absorption edges, are left out. Started from r²SCAN it averaged 0.1 eV above 24 simple solids' measured gaps, and started from HSE06 0.3, scattering by 0.2. Those tests extrapolated the basis, where this calculation takes the DFT code's correction for it, and their errors needn't hold where compact d or f levels form a band edge. The DFT code calculates the quasiparticle levels. Our own scripts extrapolate them in k-points, apply the DFT code's correction for the incomplete basis, interpolate the corrections onto the crystal's denser bands, and for heavy atoms may estimate spin–orbit coupling from its effect in r²SCAN.", "caveats": ["One step of GW depends on its start. From PBE it usually leaves gaps too narrow, most with shallow filled d levels, or where it more than doubles PBE's gap."]}, "notes": ["G₀W₀ from PBE, by the DFT code, on the structure that r²SCAN relaxed in the DFT code, with the screening's full dependence on frequency and without spin–orbit coupling or phonons."], "caution": "Some of these results are doubtful; see the notes after them.", "structure": {"cell": {"a": 8.125, "b": 8.349, "c": 6.013, "beta": 132.51}, "sites": [["Pb", "4e", 0, 0.3769, 0.25], ["Cu", "4a", 0, 0, 0], ["Cu", "4c", 0.25, 0.25, 0], ["O", "8f", 0.1709, 0.1803, 0.2074]], "relaxed_in": "r²SCAN", "starting_structure": "a measured one from the Crystallography Open Database"}, "values": {"band_gap_by_G₀W₀_from_PBE_in_eV": 1.47, "least_direct_gap_by_G₀W₀_from_PBE_in_eV": 1.61, "excess_of_the_least_direct_gap_over_the_band_gap_by_G₀W₀_from_PBE_in_eV": 0.13}, "notes_on_the_results": {"notes": ["Band gap by G₀W₀: 1.47 eV, indirect, from the zone-boundary point k = (0.5, 0.5, −0.5) to the zone-boundary point k = (0, 1, 0). The least direct gap is 1.61 eV, at the zone-boundary point k = (0, 1, 0). Here k is in the reciprocal axes of the conventional cell.", "In PBE, G₀W₀'s two edge states lie 0.66 eV apart. The quasiparticles' weights Z are 0.67 at the top and 0.77 at the bottom.", "Convergence: 90 k-points, with the screening and the empty bands cut off at 100 eV, give an unconverged 0.99 eV between the final edge states. Extrapolating the mesh, from 48 and 90 points, changes that by 0.00 eV. The DFT code's own correction for the incomplete basis, taken from two further runs on that finer mesh, one without it and one with it and with the program's own choice of bands and screening cutoff, changes those states' separation by +0.48 eV. An edge lies between the mesh's points, where the correction is interpolated. The numerical error is about ±0.27 eV, mostly from the basis. That error's share from the basis isn't measured for this crystal, but is taken as 40% of the correction, and at least 0.25 eV.", "The compact d levels of Cu converge very slowly with the basis in GW, so where they form a band edge, the gap rests on the DFT code's correction for that basis, and may be off by a few tenths of an eV. Spin–orbit coupling narrows r²SCAN's gap by 0.10 eV."], "on_the_method": {"caveats": ["The compact d levels of Cu converge very slowly with the basis in GW, so where they form a band edge, the gap rests on the DFT code's correction for that basis, and may be off by a few tenths of an eV.", "An edge lies between the mesh's points, where the correction is interpolated. The numerical error is about ±0.27 eV, mostly from the basis. That error's share from the basis isn't measured for this crystal, but is taken as 40% of the correction, and at least 0.25 eV."], "uncertainty_of_the_calculation": {"band gap": "0.27 eV"}}}, "run_times": {"this_calculation": ["G₀W₀@PBE quasiparticle energies with their ground state, 2 runs (10 atoms, 405 bands, 100 eV screening cutoff): 4.2 min (48 k-points) and 11 min (90 k-points) on 16 vCPUs (AMD EPYC).", "G₀W₀@PBE quasiparticle energies without the basis correction, with their ground state (10 atoms, 90 k-points, 405 bands, 100 eV screening cutoff): 2.5 min on 16 vCPUs (Intel Xeon).", "G₀W₀@PBE quasiparticle energies with the basis correction, with their ground state (10 atoms, 90 k-points, 282 bands, 100 eV screening cutoff): 2.0 min on 16 vCPUs (Intel Xeon).", "r²SCAN single point with band energies (10 atoms, 144 k-points, bands at 45 k-points): 10 s on 4 vCPUs (Intel Xeon).", "r²SCAN+SOC single point with band energies (10 atoms, 5×5×5 k-mesh, with a search for the band edges over many further k-points): 9 s on 16 vCPUs (AMD EPYC).", "Together these used 5.2 vCPU-hours."]}}